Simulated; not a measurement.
{"formula": "ZnSnP2", "space_group": "I-42d", "property": "band gap under pressure", "method": {"name": "r²SCAN, from cells of slightly less and more volume with the shape and atoms relaxed, at 0 K", "program": "dft", "known_error": "In our tests of r²SCAN on nine mostly stiff crystals without moments, the gap's dE/d ln V was on average 1.0 eV from the measured one and its dE/dP 7 meV per GPa, though a soft crystal's error per GPa can be many times that."}, "notes": ["The slopes leave out spin–orbit coupling, which can change them.", "The remaining notes are on the crystal's structure and ground state.", "The gap in r²SCAN is typically 20 to 30% too narrow, by our tests."], "values": {"gap_slope_with_pressure_meV_per_GPa": 69.7, "gap_slope_with_log_volume_eV": -5.14, "least_direct_gap_slope_with_log_volume_eV": -5.14, "hydrostatic_bulk_modulus_GPa": 73.7}, "measured": ["Measured: bulk modulus 69.4 GPa (chalcopyrite, 298 K).", "Measured: pressure slope of the gap 75 meV/GPa (chalcopyrite, 300 K, absorption)."], "structure": {"cell": {"a": 5.651, "c": 11.324}, "sites": [["Zn", "4a", 0, 0, 0], ["Sn", "4b", 0, 0, 0.5], ["P", "8d", 0.2283, 0.25, 0.125]], "relaxed_in": "r²SCAN", "starting_structure": "a calculated one from the Materials Project"}, "ground_state": {"method": "r²SCAN", "program": "dft", "energy_above_hull_meV_per_atom": 0, "band_gap_eV": 1.25, "band_gap_with_spin_orbit_eV": 1.23, "magnetic_order": "none"}, "notes_on_the_results": {"notes": ["With 2% less and more volume (steps of 0.02 in ln V), and the shape and atoms relaxed, the pressure changes by +1.54 and −1.41 GPa, which is a bulk modulus of 73.7 GPa. Each 1% of volume changes a by 0.34% and c by 0.32%.", "The r²SCAN gap changes by +103 meV when squeezed and by −103 meV when stretched, so dE/d ln V is −5.14 eV and dE/dP is 69.7 meV per GPa.", "The gap stays direct, so the least direct gap has nearly the same slope."]}, "run_times": {"this_property": ["r²SCAN relaxation in a fixed cell, 5 runs (8 atoms, 200 k-points): from 11 s (1 step) to 57 s (3 steps) on 4 vCPUs (AMD EPYC), summing to 2.9 min.", "r²SCAN single point with band energies, 3 runs (8 atoms, 75 k-points, bands at 37 k-points): 8 to 11 s each on 4 vCPUs (AMD EPYC), summing to 30 s.", "Together these used 13 vCPU-minutes."]}}